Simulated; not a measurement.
{"formula": "Tb3CuSnS7", "space_group": "P6_3", "property": "point defect", "of": {"defect": "Sn vacancy"}, "method": {"name": "HSE06 supercell at one k-point, with the atoms held where r²SCAN left them after a search in PBEsol, and corrected for its size", "program": "VASP 6.6.1, with our DFT code for the band gap and the permittivities, and pydefect 0.10.1 for the correction"}, "notes": ["Charges from +2 to −4 were calculated, in a supercell of 48 atoms whose images lie 9.8 Å apart. There, at one mean-value k-point, away from Γ, VASP relaxed 44 defect structures with PBEsol, and then, with r²SCAN, the best at each charge that the defect held. A relaxation stops, often at its first step in the second functional, once it is predicted to gain under 4 meV more in the first or 8 meV in the second, and that gain is counted. One that runs out of steps may have up to 50 meV left. The size correction (after Kumagai and Oba) uses a static permittivity of 14.5 to 15.6 by axis.", "At a charge of −2 or above, the vacancy's holes can bond the anions around it in many ways. So further starting structures brought those anions together, or moved one towards the empty site. The most promising new structures, if any, were also relaxed in r²SCAN, and count where it finds them clearly lower. A still lower one isn't ruled out.", "The remaining notes are on the crystal's structure and ground state.", "Tb is calculated as trivalent, with its 4f electrons held in the core, so their moment and levels are left out. Its PAW file is pslibrary's, regenerated with an added f projector that was set by agreement with VASP.", "r²SCAN puts Cu's and Ag's filled d levels too high, so such a compound's gap is typically 0.6 to 1.1 eV too narrow, and can close.", "The ground state's values with spin–orbit coupling are our DFT code's without it, plus the changes that VASP finds in r²SCAN, since our DFT code can't add it with our PAW files that hold 4f electrons in the core."], "caution": "Some of these results are doubtful; see the notes after them.", "values": {"host_band_gap_eV": 2.56, "stable_charges": null, "transition_levels": [{"charges": "+2/0", "above_valence_band_eV": null, "below_conduction_band_eV": null}, {"charges": "0/-2", "above_valence_band_eV": null, "below_conduction_band_eV": null}, {"charges": "-2/-4", "above_valence_band_eV": 1.87, "below_conduction_band_eV": 0.69}]}, "structure": {"cell": {"a": 9.756, "c": 6.251}, "sites": [["Tb", "6c", 0.1522, 0.3601, 0], ["Cu", "2a", 0, 0, 0.1122], ["Sn", "2b", "1/3", "2/3", 0.4342], ["S", "2b", "1/3", "2/3", 0.815], ["S", "6c", 0.0829, 0.5615, 0.2555], ["S", "6c", 0.1152, 0.2604, 0.5802]], "relaxed_in": "r²SCAN", "starting_structure": "a calculated one from the Materials Project"}, "ground_state": {"method": "r²SCAN", "program": "our DFT code", "energy_above_hull_meV_per_atom": 1, "magnetic_order_without_4f_moments": "none"}, "notes_on_the_results": {"notes": ["VASP then ran HSE06 on six of the defect's structures and on the perfect cell, with the atoms held. Those are the states that were stable in r²SCAN or might become so, and the hybrid hasn't tested any other charge. The valence-band top is the perfect cell's highest level, moved by r²SCAN's step from its k-point to the true top, and the gap of 2.6 eV is HSE06's by our DFT code. These values leave out spin–orbit coupling, which hardly changes the ground state's gap. The 4f electrons of Tb are held in the core, so any band edge, level or trapping that they would bring is left out.", "As the Fermi level rises through the gap, the defect's charge seems to go from +2 to 0, then −2, then −4. (+2/0) isn't settled: at a charge of +1, its electron might trap itself in so polar a crystal, and no distortion that would trap it was calculated. Whatever that state's energy, the charges +2 and 0 cross 0.84 eV above the valence-band top and 1.72 eV below the conduction-band bottom. The charge of 0 may not be stable at all, since the state at a charge of +1 may lie lower. (0/−2) isn't settled: at a charge of −1, its hole might trap itself in so polar a crystal, and no distortion that would trap it was calculated. Whatever that state's energy, the charges 0 and −2 cross 1.36 eV above the valence-band top and 1.21 eV below the conduction-band bottom. The charge of 0 may not be stable at all, since the state at a charge of −1 may lie lower. (−2/−4) lies 1.87 eV above the valence-band top and 0.69 eV below the conduction-band bottom. It takes more than one electron at once (negative U), and there the charge −3 lies 0.50 eV higher.", "Counting from the valence-band top, the study from r²SCAN's energies, in the same gap, has (+2/0) unsettled at 0.76 eV; (0/−2) unsettled at 1.27 eV; (−2/−4) at 1.75 eV.", "At a charge of −4, its 4 nearest S (at first 2.40 Å away) move by under 0.05 Å on average. At a charge of −2, its 4 nearest S (at first 2.40 Å away) move by up to 0.2 Å outwards and 0.7 Å inwards, and two S have formed a bond of 2.10 Å. At a charge of 0, one S atom nearby moves 1.9 Å, into the empty site, and then has 2 S at 2.08 Å. At a charge of +2, one S atom nearby moves 2.6 Å, into the empty site, and then has 3 S at 2.08 Å.", "At a charge of +2 it has in effect become S on Sn's site beside a vacancy of S. No barrier to that change was calculated, so a plain vacancy may persist, with other levels. Only the nearest neighbours are listed, so longer bonds may be left out.", "HSE06 often makes so wide a gap too narrow, by a few tenths of an eV or, in the widest, by over 2 eV, so levels may lie further from one edge or both than is given, and one just inside the true gap may be missed."], "on_the_method": {"known_error": "This sort of defect wasn't checked systematically, but donors' levels deeper than 0.1 eV were 0.3 eV from measured ones on average, and anion vacancies' 0.5 eV."}}, "run_times": {"this_property": ["Our DFT code, r²SCAN single point (24 atoms, 36 k-points): 23 s on 4 vCPUs (AMD EPYC).", "Our DFT code, HSE06 single point with band energies (24 atoms, 36 k-points, bands at 1 k-point): 4.8 min on 16 vCPUs (AMD EPYC).", "Our DFT code, r²SCAN single point with band energies (24 atoms, 45 k-points, bands at 4 k-points): 35 s on 4 vCPUs (AMD EPYC).", "Our DFT code, r²SCAN DFPT Γ-point phonons, permittivity and Born charges with their ground state (24 atoms, 45 k-points, 288-point k-mesh for the field's response in a reduced basis): 32 min on 16 vCPUs (AMD EPYC).", "pydefect, finite-size charge corrections, 53 runs: 2 to 3 s each on 4 vCPUs, summing to 2.0 min.", "Its runs, timed or not, include those on the perfect crystal, and the semilocal search for the defect's structures."]}}